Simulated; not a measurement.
{"film": "HfSi", "face": "HfSi(210)", "precursor": "HfCpCl3", "co_reactants": ["Si2Cl6", "H2"], "abbreviations": {"CpH": "cyclopentadiene, C5H6", "Cp": "cyclopentadienyl, C5H5"}, "about": "A calculated cycle of thermal atomic layer deposition (ALD), in growth on one face of the film itself, so it says nothing of nucleation on another material. Its values are calculated, and use a measurement only where they say so. The precursor and the process may never have been tried, and volatility wasn't calculated. * marks an adsorbed species, (g) a gas and (s) a solid. Formulas show which atoms are joined, and no multiple bonds.", "caveat": "In rev-vdW-DF2's tests of this slab with Cl, CO and an adatom, a finer k-mesh than the energies' moved an energy of adsorption by up to 0.004 eV (0.2%), a wider cell (where the site was the same) by 0.009 eV (0.5%), and more held layers by 0.07 eV (4.1%), where the percentages are of those energies' mean size.", "series": ["Thermal ALD on HfSi(210) with Si2Cl6 and then H2, in which the metal's precursor changes", "Thermal ALD on HfSi(210) from HfCpCl3, in which the co-reactant changes", "Thermal ALD from HfCpCl3 and Si2Cl6 and then H2, in which the film or its face changes"], "conditions": "HfCpCl3 at 10 Pa for 2 s, then Si2Cl6 at 100 Pa for 10 s, then H2 at 100 Pa for 10 s, each followed by 5 s in vacuum.", "method": {"slab": "The slab was cut from the crystal at rev-vdW-DF2's lattice (a = 6.878, b = 3.778, c = 5.234 Å), and is 6.0 Å thick, with its lowest 42% of atoms held and Si outermost. In rev-vdW-DF2 it had the lowest surface energy of 39 endings of 9 low-index faces that aren't polar, each in its smallest cell, at chemical potentials midway between those of the film's equilibria with its two neighbouring solids.", "dft": "Plane-wave PAW DFT in our DFT code. Each adsorbed fragment and each step was calculated alone on a slab about 11 to 14 Å wide. Learned potentials proposed poses and paths, and rev-vdW-DF2 gave the structures and the adsorbates' harmonic vibrations. r²SCAN+rVV10, optB88-vdW and RPBE are single points on those. optB88-vdW is close kin to rev-vdW-DF2, so their agreement shows little. RPBE has no dispersion, and can leave a molecule unbound on those structures, which acts as a false barrier to its landing, so its kinetics means little for bulky precursors.", "network": "The steps were listed by rule: the loss of each ligand, the scissions of small fragments, chosen transfers of H and of ligands, and the ways to volatile products. A step outside that list may be faster. A metal complex or silane that any of our cycles doses is taken only in the pose in which it lands, even where a step makes it on the face. Some have a form that is lower by 0.2 to about 2 eV, so such a step can be far too slow. A larger ligand breaks down only by the one or two routes that a rough search with the learned potential PET-MAD found easiest, and takes H in one order. That choice matters: for one Ru precursor, adding other cycles' carbon fragments cut the growth 7 to 600 times, and the precursor's own deposition thousands of times.", "rates": "Harmonic transition-state theory, on the adsorbates' own modes less a saddle's lowest, with those under 50 cm⁻¹ raised to that, and ideal gases with their full entropy. There's no tunnelling, and equivalent paths count once. Diffusion and a molecule's landing in its adsorbed state are assumed to have no barrier. An atom joins or leaves a solid, with no barrier, as a bare adatom. On a flat face a lone one usually lies well above the solid, so the last ligand may leave more easily at a real step or island. A metal atom can also do so with one of the face's O, as at a kink, and in a further run with one halogen. Either can give etching, which may or may not be real. Where DFT's layers of a compound film's own elements, or of Al or Zn, gather into islands, atoms also pass straight between those and the solids, which can speed etching as well as growth, though a step's values are a lone adatom's. Other atoms first have to leave theirs.", "simulation": "Our own mean-field rate equations, with 15 sites a nm² and nothing fitted to measurements, ran from the clean face for up to 100 cycles. Residues can go on building up for thousands, so even a growth that isn't marked as still changing may later fall, or stop. By-products never return, one with a metal, Si or B but no C or H leaves no faster than its vapour pressure in that functional allows (where it isn't also a reactant, and the calculated solids and 100 Pa of O2 can make it up; RPBE's is often many powers of ten above the others', and can give false etching), and the face keeps its structure. In a cycle, residues stay on top and block the face, and a solid that their chemical potentials favour is only noted. The precursor was also run by itself, on the steps that all its cycles on this face share, and once more with its metal's carbides, nitrides, oxides and phosphides free to grow and one atomic layer of the film within reach. Any carbon of its own can also become graphite, with no barrier, in a third such run, and in no other. In those three its own O, and its N except on a nitride, are crowded as its other fragments are. No other solid has a surface of its own, so the model can miss the growth of an oxide that ends a real window. The cycles ended sooner only where they repeated exactly, or were very slow to integrate. Any others are marked as still changing if their deposit varied by over 5% plus 0.005 atoms a nm² in the last 30, unless they swing. A swing's mean can depend on the time steps. The metal and each calculated compound of the film's two elements can grow, with no barrier to nucleation or to mixing, though a bare metal atom reaches a compound only through its pure solid, and one atomic layer of the earlier film can react in each cycle, or in the whole of a reactant's run by itself. Many windows rest on that depth. Si or B that nothing takes up stays adsorbed, so its dose limits itself by assumption. Bare foreign adatoms that are under 1e-20 a site name no solid, unless the face also holds islands of them, or bare carbon chains.", "crowding": "A fragment's binding weakens as in DFT's layers of it, or of one with the same two or more atoms other than H, and steeply beyond the densest, which a small cell can make too sharp for a large ligand. Any other, and NH3, is raised by the layer's spreading pressure times its van der Waals footprint, and if it's volatile by at most its binding. Any attraction in DFT's layers is left out, unless single atoms gather into islands. A gas with a calculated vapour pressure counts as volatile above 1e-4 Pa, a sharp switch that can itself start or stop the growth. Only this cycle's own layers lend their curves, so another cycle on this face may crowd the same fragment differently. A molecule that may lie on top of the layer takes almost no room, so one that evaporates slowly can pile up past a layer. A metal complex's saddle is raised as its reactants are, and any other by the mean of its two sides. There are no hydrogen bonds between unlike species, so NH3 and H2O are hindered too much. In 5678 of our rev-vdW-DF2 calculations of a fragment or a saddle in a layer of another, made after this rule was chosen, the mean rise was 0.52 eV, and 0.80 eV by this rule, whose mean error was 0.50 eV (77% of the rises' mean size). 40% of those layers were of O, CO, Cl or F, and 75% on pure metals. A full layer can jam, since a step's products need their whole size in it, which can give a false lack of growth. Growth can be very sensitive to those sizes: making one residue 7% smaller cut one cycle's a hundredfold, and giving fragments that differ only in H their own sizes, in place of one, moved some onsets by over 200 K, in several functionals alike. The model also assumes that H crowds only H, that bare metal atoms crowd only each other, that a co-reactant's own O, N, halogen, Si, B, Al or Zn species crowd only each other (but for O beside a halide or oxide precursor), and that all the rest crowd each other. In DFT's layers those groups do crowd each other. The assumption stands in for a real layer's defects and for reactions on top of it, so the groups' amounts can add up to more than a real face holds. One further run has a single group. Where a layer was calculated in two cells, and its lone fragment binds more strongly in the wider one than in the narrower, that gain is left out, as is any smaller repulsion."}, "checks_against_measurements": ["This model missed our pass mark against published processes (70% of each outcome right, and temperatures within 50 K, better than guessing their median and 75% in order). So did an earlier version, whose cases guided its changes. It ran at its own doses, on flat faces, and is fitted to no case, but wasn't built blind to any. Growth counted, self-limited or not, at any temperature that the paper tried, unless one foreign solid stayed favoured. The figures are rev-vdW-DF2's. Its new cases are too few for a pass. Of 6 processes that grew the metal, it grew it in 3, but all of those are just old cases with one more dose. In 6 that grew an oxide or a nitride, it grew no metal, but nothing else either. For 7 precursors, its temperatures of decomposition were a mean 219 K from the published ones (42% of the absolute temperature; +162 K with its sign), or 120 K (23%; +40 K) if their carbon can become graphite, against 85 K for guessing their median. Many of the published ones are only upper bounds, and one is disputed. On the old cases, which are no test of the changes, it grew the metal in 19 of the 24 that did (RPBE in 4, and rev-vdW-DF2 in 2 if every adsorbate crowds every other), and wrongly in 3 of the 11 that didn't. It was off by 78 K (16%; +58 K) in 18 lowest reported temperatures of growth, against 47 K for guessing, and by 267 K (50%; +255 K) in 8 of decomposition, or 126 K (24%; +37 K) with graphite, against 86 K. Temperatures outside 50 to 650 °C count as those ends, and without graphite 9 of the 15 precursors didn't decompose below 650 °C. Most of the processes that grew the metal burn the ligands of Ru, Rh or Ir, and none confirms the model's growth from a chloride, or of a silicide or an aluminide.", "The model also missed our pass mark on published processes for Co, Cu, Ni, Pt, W and four nitrides, with no silicide or aluminide among them. They were listed beforehand, but the model was then changed after runs on closely related cycles, and a few weren't calculated. In rev-vdW-DF2 it grew the metal in 13 of 15 that did (7 if every adsorbate crowds every other, and 4 in RPBE), though two of those were only a Cu precursor's own decomposition. The count stayed at 13 until more of nitrogen's steps were added, which made it 14, but that came after these results had been seen, so the gain is no test. It grew the metal in just 2 of 12 more that had been set aside as poorer tests. It grew a conducting nitride in 2 of 10 that did, and only from 450 °C. Of 28 that gave an oxide, another nitride or nothing, it wrongly grew the conductor in 11 (4 with that crowding), and nothing in 14. With O₂ or O₃ as the only co-reactant, all 12 processes of Co, Cu, Ni and W really gave oxides, but it gave the metal in 7. It was off by a mean 122 K (23% of the absolute temperature; +89 K with its sign) in 11 lowest reported temperatures of growth, most of all on the nitrides, against 79 K for guessing their median. In 11 temperatures of decomposition, many only bounds and none on Cu or Ni, it was off by 264 K (51%; +264 K), or 135 K (26%; +84 K) with graphite, against 66 K. Those figures count as 650 °C the 2 that didn't grow below that, and the 7 that didn't decompose (1 with graphite).", "Against the tabulated enthalpies of 26 whole reactions of 12 precursors (halides, carbonyls and RuO₄), for each molecule of precursor, the mean absolute error was 1.57 eV (47% of the mean size) in rev-vdW-DF2, 1.59 (47%) in r²SCAN+rVV10, 1.94 (57%) in optB88-vdW and 1.76 (52%) in RPBE. Every one was too far uphill in every method, so the methods' spread doesn't show this error. VASP repeated three of them in all but RPBE, and was a further 0.05 to 0.36 eV uphill (2% to 13% of the error). In rev-vdW-DF2, 93 differences between them of over 0.3 eV (5.1 on average) were 15% off, and 95% had the right sign. So rev-vdW-DF2 missed our pass mark (0.5 eV and 15%). For 3 that burn two precursors' ligands, the mean absolute error was 5.53 eV (8.9% of the mean size) in rev-vdW-DF2, 4.46 (7.1%) in r²SCAN+rVV10, 5.67 (9.1%) in optB88-vdW and 4.88 (7.8%) in RPBE. So rev-vdW-DF2 missed our pass mark (the same).", "Against 15 barriers of small molecules on Ru, Rh, Ir and NiAl, derived from measurements (three are those of functionals that match molecular beams, one of them RPBE), the mean absolute error was 0.41 eV (46% of the mean size) in rev-vdW-DF2, 0.50 (55%) in r²SCAN+rVV10, 0.35 (39%) in optB88-vdW and 0.16 (18%) in RPBE. On average rev-vdW-DF2 put the 7 from the gas 0.56 eV (77%) too low, the 5 splittings on the surface 0.29 eV (31%) too low and the 3 recombinations 0.28 eV (22%) too high. In rev-vdW-DF2, 29 differences between them of over 0.2 eV (0.87 on average) were 58% off, and 86% had the right sign. So rev-vdW-DF2 missed our pass mark (0.2 eV and 25%, with differences under 50% off and 85% right in sign). RPBE met it. Trends between faces are barely tested. No measured case had a halogen, a precursor or a large ligand, or was on Mo or a silicide.", "Against 9 binding energies of H, O and small molecules on Ru, Rh and Ir, derived from measurements, the mean absolute error was 0.33 eV (29% of the mean size) in rev-vdW-DF2, 0.49 (43%) in r²SCAN+rVV10, 0.33 (29%) in optB88-vdW and 0.29 (25%) in RPBE. In rev-vdW-DF2, all of them were too strong. RPBE's error is mostly that of NH₃ and two alkanes, which it binds too weakly or not at all. In rev-vdW-DF2, 7 differences between them of over 0.2 eV (0.61 on average) were 25% off, and 100% had the right sign. So rev-vdW-DF2 missed our pass mark (0.2 eV and 25%, with differences under 50% off and 85% right in sign). Trends between faces are barely tested. No measured case had a halogen, a precursor or a large ligand, or was on Mo or a compound."], "this_network": {"fragments": 79, "steps": {"with a saddle": 105, "with no saddle on their lowest proposed path": 3, "with an estimated top": 3, "dropped, since a fragment of theirs falls apart by itself": 2, "left out for want of a value": 1}, "layers": 14, "left_out": ["SiCl* + H* → HCl* + Si*"]}, "how_steps_are_given": "Each functional's list is the reaction energy and the barrier (electronic, in eV), and log10 of the rate constant per second at 200, 300 and 400 °C. All are for the bare face, and count from reactants that lie apart, so crowding changes them. A rate is the constant times each reactant's coverage, and a landing's is for one site at its dose's pressure. The bonds and the prefactor are rev-vdW-DF2's, and the prefactor goes with the electronic barrier at 300 °C. The lists of fastest steps rank only scissions, chosen transfers and desorption, and not additions or most other reverse steps, which may be faster.", "cycle": {"simulation": "rev-vdW-DF2's at 575 °C", "outcome": "self-limited growth, off the film's composition", "its last cycle's balance for each Hf atom, to two figures, without traces but with side reactions, which an endless supply of gas can make huge": "7.2 HfCpCl3(g) + 5100 Si2Cl6(g) + 6.4 H2(g) → 0.057 Hf3Si2(s) + 0.0071 Hf5Si3(s) + 0.38 Hf2Si(s) + 6.2 HfCl4(g) + 5000 SiCl4(g) + 5100 SiCl2(g) + 2.1 C2H4(g) + 15 C2H2(g) + 74 Cl2(g) + 2.6 CH4(g) + 0.7 HCl(g) + 2.6 Cl(g)", "doubt": "For its gases to leave at 575 °C, the model's crowding has to weaken their binding: Cl2's by at least 2.5 eV and Cl's by at least 1.5 eV. On a real face they may stay, or react in another way.", "route": "One closed route along that cycle's net flows, for one unit of Hf2Si. Others run beside it, so its net reaction needn't be the balance. On balance this route takes up no H2.", "net": {"reaction": "11 HfCpCl3(g) + 1/2 Si2Cl6(g) → Hf2Si(s) + 9 HfCl4(g) + 55/2 C2H2(g)", "electronic energy, and free energy at 200, 300 and 400 °C with each gas at 1 bar, in eV": {"rev-vdW-DF2": [69.06, 46.49, 42.36, 38.21], "r²SCAN+rVV10": [73.37, 50.8, 46.67, 42.52], "optB88-vdW": [67.6, 45.02, 40.89, 36.74], "RPBE": [60.83, 38.26, 34.13, 29.98]}, "agreement": "The functionals agree on the sign at 300 °C, where they differ by up to 12.54 eV, or 31% of its mean size."}, "doses": [{"dose": "HfCpCl3", "sum": "3/5 Hf5Si3(s) + 12 HfCpCl3(g) → 1/5 Hf5Si4(s) + Hf2Si(s) + 9 HfCl4(g) + 3 Hf(cyclo[CCHCHCHCH])* + 27/2 C2H2(g) + 21/2 H2(g) + 9 C2*", "steps": [{"step": "HfCpCl3(g) → HfCpCl3*", "times": "12", "rev-vdW-DF2": [-2.38, 0.0, 3.6, 3.6, 3.6], "r²SCAN+rVV10": [-2.48, 0.0, 3.6, 3.6, 3.6], "optB88-vdW": [-2.4, 0.0, 3.6, 3.6, 3.6], "RPBE": [-0.47, 0.0, 1.7, 1.1, 0.7]}, {"step": "HfCpCl3* → HfCpCl2* + Cl*", "times": "3", "rev-vdW-DF2": [-0.31, 0.38, 8.9, 9.5, 10.0], "r²SCAN+rVV10": [-0.36, 0.45, 8.1, 8.9, 9.5], "optB88-vdW": [-0.34, 0.41, 8.5, 9.2, 9.7], "RPBE": [-0.62, 0.53, 7.2, 8.2, 8.8], "bonds_at_the_saddle": "Hf–Cl 3.20 Å", "log10_prefactor": 12.8}, {"step": "HfCpCl3* → Hf(cyclo[CCHCHCHCH])Cl3* + H*", "times": "9", "rev-vdW-DF2": [0.04, 0.96, 4.8, 6.3, 7.3], "r²SCAN+rVV10": [0.12, 0.91, 5.2, 6.6, 7.6], "optB88-vdW": [0.15, 0.95, 4.8, 6.3, 7.3], "RPBE": [0.54, 0.89, 5.5, 6.8, 7.8], "bonds_at_the_saddle": "C–H 1.59 Å", "log10_prefactor": 14.7}, {"step": "Hf(cyclo[CCHCHCHCH])Cl3* → HfCl3* + cyclo[CCHCHCHCH]*", "times": "9", "rev-vdW-DF2": [-0.07, 0.32, 9.3, 9.9, 10.3], "r²SCAN+rVV10": [-0.15, 0.34, 9.1, 9.7, 10.2], "optB88-vdW": [-0.08, 0.28, 9.7, 10.2, 10.6], "RPBE": [-0.49, 0.08, 11.8, 12.0, 12.1], "bonds_at_the_saddle": "Hf–C 3.92 Å", "log10_prefactor": 12.7}, {"step": "HfCpCl2* → HfCpCl* + Cl*", "times": "3", "rev-vdW-DF2": [0.42, 0.61, 6.3, 7.4, 8.2], "r²SCAN+rVV10": [0.49, 0.71, 5.2, 6.5, 7.4], "optB88-vdW": [0.45, 0.66, 5.8, 7.0, 7.8], "RPBE": [0.38, 0.76, 4.7, 6.0, 7.0], "bonds_at_the_saddle": "Hf–Cl 3.57 Å", "log10_prefactor": 12.7}, {"step": "HfCpCl* → Hf(Cp)* + Cl*", "times": "3", "rev-vdW-DF2": [0.94, 1.25, 0.0, 2.3, 4.0], "r²SCAN+rVV10": [1.08, 1.39, -1.5, 1.1, 2.9], "optB88-vdW": [0.91, 1.23, 0.3, 2.5, 4.2], "RPBE": [0.8, 1.1, 1.5, 3.6, 5.1], "bonds_at_the_saddle": "Hf–Cl 3.47 Å", "log10_prefactor": 13.3}, {"step": "Hf(Cp)* → Hf(cyclo[CCHCHCHCH])* + H*", "times": "3", "rev-vdW-DF2": [0.33, 0.95, 3.8, 5.4, 6.4], "r²SCAN+rVV10": [0.35, 1.0, 3.3, 4.9, 6.1], "optB88-vdW": [0.44, 1.0, 3.3, 4.9, 6.0], "RPBE": [0.77, 1.07, 2.6, 4.3, 5.5], "bonds_at_the_saddle": "C–H 1.63 Å", "log10_prefactor": 13.7}, {"step": "cyclo[CCHCHCHCH]* → CHCHCHCHC*", "times": "9", "rev-vdW-DF2": [0.33, 1.84, -5.3, -2.0, 0.4], "r²SCAN+rVV10": [0.29, 1.92, -6.0, -2.6, -0.2], "optB88-vdW": [0.33, 1.85, -5.3, -2.0, 0.3], "RPBE": [0.52, 1.93, -6.1, -2.7, -0.3], "bonds_at_the_saddle": "C–C 2.06 Å", "log10_prefactor": 14.2}, {"step": "CHCHCHCHC* → CHCHCHC* + CH*", "times": "9", "rev-vdW-DF2": [0.11, 1.11, 1.9, 3.9, 5.2], "r²SCAN+rVV10": [0.07, 1.13, 1.7, 3.7, 5.1], "optB88-vdW": [0.1, 1.11, 1.8, 3.8, 5.2], "RPBE": [0.13, 1.18, 1.1, 3.2, 4.7], "bonds_at_the_saddle": "C–C 2.24 Å", "log10_prefactor": 13.6}, {"step": "HfCl3* + Cl* → HfCl4*", "times": "9", "rev-vdW-DF2": [-0.08, 0.32, 8.3, 8.9, 9.3], "r²SCAN+rVV10": [-0.07, 0.35, 7.9, 8.5, 9.0], "optB88-vdW": [-0.05, 0.33, 8.2, 8.8, 9.2], "RPBE": [0.21, 0.66, 4.7, 5.9, 6.7], "bonds_at_the_saddle": "Hf–Cl 3.12 Å", "log10_prefactor": 11.6}, {"step": "HfCl4* → HfCl4(g)", "times": "9", "rev-vdW-DF2": [2.69, 2.69, -10.3, -5.5, -2.2], "r²SCAN+rVV10": [2.87, 2.87, -12.2, -7.1, -3.5], "optB88-vdW": [2.71, 2.71, -10.5, -5.6, -2.3], "RPBE": [1.09, 1.09, 6.8, 8.6, 9.8], "log10_prefactor": 18.2}, {"step": "CHCHCHC* → CHCHC* + CH*", "times": "9", "rev-vdW-DF2": [0.25, 1.31, -0.2, 2.1, 3.7], "r²SCAN+rVV10": [0.22, 1.42, -1.5, 1.1, 2.9], "optB88-vdW": [0.21, 1.28, 0.1, 2.4, 4.0], "RPBE": [0.33, 1.44, -1.6, 0.9, 2.8], "bonds_at_the_saddle": "C–C 2.10 Å", "log10_prefactor": 13.6}, {"step": "CHCHC* → CHC* + CH*", "times": "9", "rev-vdW-DF2": [0.7, 1.68, -3.4, -0.3, 1.8], "r²SCAN+rVV10": [0.64, 1.76, -4.2, -1.1, 1.2], "optB88-vdW": [0.69, 1.66, -3.2, -0.2, 1.9], "RPBE": [0.67, 1.62, -2.7, 0.2, 2.2], "bonds_at_the_saddle": "C–C 2.09 Å", "log10_prefactor": 14.4}, {"step": "2 Hf5Si3(s) → 5 Hf2Si(s) + Si*", "times": "3/10", "reaction_energy_eV": {"rev-vdW-DF2": 0.92, "r²SCAN+rVV10": 0.92, "optB88-vdW": 0.94, "RPBE": 0.85}}, {"step": "5/3 Hf2Si(s) + Si* → 2/3 Hf5Si4(s)", "times": "3/10", "reaction_energy_eV": {"rev-vdW-DF2": -1.25, "r²SCAN+rVV10": -1.33, "optB88-vdW": -1.25, "RPBE": -1.2}}, {"step": "CHC* → C2* + H*", "times": "9", "rev-vdW-DF2": [0.2, 1.01, 3.7, 5.4, 6.6], "r²SCAN+rVV10": [0.22, 1.11, 2.7, 4.5, 5.9], "optB88-vdW": [0.2, 1.0, 3.8, 5.5, 6.7], "RPBE": [0.35, 1.17, 2.1, 4.0, 5.4], "bonds_at_the_saddle": "C–H 1.87 Å", "log10_prefactor": 14.3}, {"step": "2 CH* → C2H2*", "times": "27/2", "rev-vdW-DF2": [-0.03, 1.25, -0.3, 2.0, 3.6], "r²SCAN+rVV10": [0.04, 1.36, -1.5, 1.1, 2.8], "optB88-vdW": [0.06, 1.3, -0.9, 1.5, 3.2], "RPBE": [0.01, 1.3, -0.9, 1.6, 3.3], "bonds_at_the_saddle": "C–C 2.31 Å", "log10_prefactor": 13.0}, {"step": "C2H2* → C2H2(g)", "times": "27/2", "rev-vdW-DF2": [2.41, 2.41, -8.0, -3.6, -0.6], "r²SCAN+rVV10": [2.57, 2.57, -9.7, -5.0, -1.7], "optB88-vdW": [2.29, 2.29, -6.7, -2.5, 0.4], "RPBE": [1.61, 1.61, 0.5, 3.4, 5.4], "log10_prefactor": 17.6}, {"step": "2 H* → H2*", "times": "21/2", "rev-vdW-DF2": [0.09, 0.67, 6.5, 7.7, 8.6], "r²SCAN+rVV10": [0.1, 0.71, 6.1, 7.4, 8.3], "optB88-vdW": [0.05, 0.66, 6.6, 7.8, 8.6], "RPBE": [-0.03, 0.62, 7.1, 8.2, 9.0], "bonds_at_the_saddle": "H–H 1.29 Å", "log10_prefactor": 13.6}, {"step": "H2* → H2(g)", "times": "21/2", "rev-vdW-DF2": [0.38, 0.38, 11.0, 11.6, 11.9], "r²SCAN+rVV10": [0.44, 0.44, 10.4, 11.1, 11.5], "optB88-vdW": [0.37, 0.37, 11.2, 11.7, 12.1], "RPBE": [0.18, 0.18, 13.0, 13.1, 13.1], "log10_prefactor": 14.9}]}, {"dose": "Si2Cl6", "sum": "1/2 Si2Cl6(g) → SiCl3*", "steps": [{"step": "Si2Cl6(g) → Si2Cl6*", "times": "1/2", "rev-vdW-DF2": [-1.58, 0.0, 4.7, 4.7, 4.6], "r²SCAN+rVV10": [-1.46, 0.0, 4.7, 4.7, 4.6], "optB88-vdW": [-1.66, 0.0, 4.7, 4.7, 4.6], "RPBE": [0.33, 0.33, -3.8, -3.0, -2.4]}, {"step": "Si2Cl6* → 2 SiCl3*", "times": "1/2", "note": "Its top isn't a converged saddle, but is held where a learned potential's was.", "rev-vdW-DF2": [-2.23, 0.0, 13.0, 13.1, 13.1], "r²SCAN+rVV10": [-2.22, 0.0, 13.0, 13.1, 13.1], "optB88-vdW": [-2.19, 0.0, 13.0, 13.1, 13.1], "RPBE": [-2.22, 0.0, 13.0, 13.1, 13.1], "log10_prefactor": 13.1}]}, {"dose": "H2", "sum": "1/5 Hf5Si4(s) + 3 Hf(cyclo[CCHCHCHCH])* + SiCl3* + 21/2 H2(g) + 9 C2* → 3/5 Hf5Si3(s) + HfCpCl3(g) + 14 C2H2(g)", "steps": [{"step": "SiCl3* → SiCl2* + Cl*", "rev-vdW-DF2": [-0.35, 0.08, 12.0, 12.1, 12.2], "r²SCAN+rVV10": [-0.3, 0.12, 11.6, 11.8, 12.0], "optB88-vdW": [-0.35, 0.07, 12.1, 12.2, 12.3], "RPBE": [-0.27, 0.07, 12.1, 12.3, 12.3], "bonds_at_the_saddle": "Si–Cl 2.87 Å", "log10_prefactor": 12.8}, {"step": "SiCl2* → SiCl* + Cl*", "rev-vdW-DF2": [-0.29, 0.1, 11.8, 12.0, 12.1], "r²SCAN+rVV10": [-0.3, 0.17, 11.0, 11.3, 11.5], "optB88-vdW": [-0.36, 0.06, 12.1, 12.3, 12.4], "RPBE": [-0.42, 0.11, 11.7, 11.9, 12.0], "bonds_at_the_saddle": "Si–Cl 2.88 Å", "log10_prefactor": 12.8}, {"step": "H2(g) → H2*", "times": "21/2", "rev-vdW-DF2": [-0.38, 0.0, 5.8, 5.7, 5.7], "r²SCAN+rVV10": [-0.44, 0.0, 5.8, 5.7, 5.7], "optB88-vdW": [-0.37, 0.0, 5.8, 5.7, 5.7], "RPBE": [-0.18, 0.0, 5.5, 5.4, 5.4]}, {"step": "2/3 Hf5Si4(s) → 5/3 Hf2Si(s) + Si*", "times": "3/10", "reaction_energy_eV": {"rev-vdW-DF2": 1.25, "r²SCAN+rVV10": 1.33, "optB88-vdW": 1.25, "RPBE": 1.2}}, {"step": "SiCl* → Cl* + Si*", "rev-vdW-DF2": [-0.46, 0.15, 11.3, 11.6, 11.8], "r²SCAN+rVV10": [-0.58, 0.17, 11.1, 11.4, 11.6], "optB88-vdW": [-0.44, 0.18, 11.0, 11.3, 11.5], "RPBE": [-0.55, 0.18, 10.9, 11.3, 11.5], "bonds_at_the_saddle": "Si–Cl 2.59 Å", "log10_prefactor": 12.9}, {"step": "H2* → 2 H*", "times": "21/2", "rev-vdW-DF2": [-0.09, 0.58, 7.4, 8.3, 8.9], "r²SCAN+rVV10": [-0.1, 0.61, 7.2, 8.1, 8.7], "optB88-vdW": [-0.05, 0.62, 7.1, 8.0, 8.7], "RPBE": [0.03, 0.65, 6.7, 7.7, 8.4], "bonds_at_the_saddle": "H–H 1.29 Å", "log10_prefactor": 13.4}, {"step": "Hf(cyclo[CCHCHCHCH])* + H* → Hf(Cp)*", "times": "3", "rev-vdW-DF2": [-0.33, 0.62, 6.4, 7.6, 8.4], "r²SCAN+rVV10": [-0.35, 0.65, 6.1, 7.4, 8.2], "optB88-vdW": [-0.44, 0.56, 7.1, 8.1, 8.9], "RPBE": [-0.77, 0.29, 9.9, 10.5, 10.9], "bonds_at_the_saddle": "C–H 1.63 Å", "log10_prefactor": 13.1}, {"step": "5 Hf2Si(s) + Si* → 2 Hf5Si3(s)", "times": "3/10", "reaction_energy_eV": {"rev-vdW-DF2": -0.92, "r²SCAN+rVV10": -0.92, "optB88-vdW": -0.94, "RPBE": -0.85}}, {"step": "C2* + H* → CHC*", "times": "9", "rev-vdW-DF2": [-0.2, 0.82, 4.8, 6.3, 7.4], "r²SCAN+rVV10": [-0.22, 0.89, 4.1, 5.7, 6.9], "optB88-vdW": [-0.2, 0.8, 5.0, 6.5, 7.5], "RPBE": [-0.35, 0.82, 4.8, 6.3, 7.4], "bonds_at_the_saddle": "C–H 1.87 Å", "log10_prefactor": 13.5}, {"step": "Hf(Cp)* + Cl* → HfCpCl*", "times": "3", "rev-vdW-DF2": [-0.94, 0.31, 9.3, 9.9, 10.4], "r²SCAN+rVV10": [-1.08, 0.31, 9.3, 9.9, 10.3], "optB88-vdW": [-0.91, 0.31, 9.3, 9.9, 10.3], "RPBE": [-0.8, 0.31, 9.3, 9.9, 10.4], "bonds_at_the_saddle": "Hf–Cl 3.47 Å", "log10_prefactor": 12.6}, {"step": "HfCpCl* + Cl* → HfCpCl2*", "times": "3", "rev-vdW-DF2": [-0.42, 0.19, 10.2, 10.6, 10.8], "r²SCAN+rVV10": [-0.49, 0.22, 9.9, 10.3, 10.6], "optB88-vdW": [-0.45, 0.21, 10.0, 10.4, 10.6], "RPBE": [-0.38, 0.38, 8.2, 8.9, 9.4], "bonds_at_the_saddle": "Hf–Cl 3.57 Å", "log10_prefactor": 12.2}, {"step": "HfCpCl2* → HfCl2* + (Cp)*", "times": "2", "note": "Its top is the highest of several saddles.", "rev-vdW-DF2": [0.82, 1.42, -1.4, 1.1, 3.0], "r²SCAN+rVV10": [1.03, 1.61, -3.4, -0.5, 1.6], "optB88-vdW": [0.84, 1.39, -1.0, 1.5, 3.2], "RPBE": [0.93, 1.54, -2.7, 0.1, 2.1], "bonds_at_the_saddle": "Hf–C 3.26 Å", "log10_prefactor": 13.7}, {"step": "(Cp)* → cyclo[CCHCHCHCH]* + H*", "times": "2", "rev-vdW-DF2": [0.02, 1.38, -0.3, 1.9, 3.5], "r²SCAN+rVV10": [-0.01, 1.49, -1.5, 0.9, 2.7], "optB88-vdW": [0.13, 1.5, -1.7, 0.8, 2.6], "RPBE": [0.35, 1.67, -3.5, -0.7, 1.3], "bonds_at_the_saddle": "C–H 1.59 Å", "log10_prefactor": 14.0}, {"step": "cyclo[CCHCHCHCH]* → CHCHCHCHC*", "times": "2", "values": "as above"}, {"step": "CHCHCHCHC* → CHCHCHC* + CH*", "times": "2", "values": "as above"}, {"step": "CHCHCHC* → CHCHC* + CH*", "times": "2", "values": "as above"}, {"step": "HfCl2* → HfCl* + Cl*", "times": "2", "rev-vdW-DF2": [1.06, 1.35, -1.1, 1.4, 3.1], "r²SCAN+rVV10": [1.22, 1.5, -2.7, 0.1, 2.0], "optB88-vdW": [1.03, 1.35, -1.1, 1.4, 3.1], "RPBE": [0.99, 1.22, 0.3, 2.6, 4.2], "bonds_at_the_saddle": "Hf–Cl 3.23 Å", "log10_prefactor": 13.3}, {"step": "CHCHC* → CHC* + CH*", "times": "2", "values": "as above"}, {"step": "HfCl* → Hf* + Cl*", "times": "2", "rev-vdW-DF2": [0.97, 1.15, 0.5, 2.6, 4.1], "r²SCAN+rVV10": [1.14, 1.3, -1.2, 1.2, 2.9], "optB88-vdW": [0.94, 1.16, 0.4, 2.5, 4.0], "RPBE": [0.93, 1.25, -0.6, 1.7, 3.4], "bonds_at_the_saddle": "Hf–Cl 3.28 Å", "log10_prefactor": 12.7}, {"step": "HfCpCl2* + Cl* → HfCpCl3*", "rev-vdW-DF2": [0.31, 0.69, 4.5, 5.8, 6.6], "r²SCAN+rVV10": [0.36, 0.8, 3.3, 4.7, 5.8], "optB88-vdW": [0.34, 0.75, 3.9, 5.2, 6.2], "RPBE": [0.62, 1.15, -0.4, 1.7, 3.2], "bonds_at_the_saddle": "Hf–Cl 3.20 Å", "log10_prefactor": 11.8}, {"step": "HfCpCl3* → HfCpCl3(g)", "rev-vdW-DF2": [2.38, 2.38, -5.5, -1.2, 1.7], "r²SCAN+rVV10": [2.48, 2.48, -6.5, -2.1, 0.9], "optB88-vdW": [2.4, 2.4, -5.7, -1.4, 1.5], "RPBE": [0.47, 0.47, 13.0, 13.1, 13.1], "log10_prefactor": 19.7}, {"step": "CHC* + H* → C2H2*", "times": "11", "rev-vdW-DF2": [-0.55, 0.74, 6.0, 7.4, 8.4], "r²SCAN+rVV10": [-0.55, 0.89, 4.4, 6.0, 7.2], "optB88-vdW": [-0.54, 0.67, 6.7, 7.9, 8.8], "RPBE": [-0.58, 0.76, 5.8, 7.2, 8.2], "bonds_at_the_saddle": "C–H 2.06 Å", "log10_prefactor": 13.9}, {"step": "2 CH* → C2H2*", "times": "3", "values": "as above"}, {"step": "C2H2* → C2H2(g)", "times": "14", "values": "as above"}, {"step": "Hf* → Hf(s)", "times": "2", "reaction_energy_eV": {"rev-vdW-DF2": -1.46, "r²SCAN+rVV10": -1.71, "optB88-vdW": -1.49, "RPBE": -1.51}}, {"step": "Hf(s) + Si* → HfSi(s)", "times": "2", "reaction_energy_eV": {"rev-vdW-DF2": -1.74, "r²SCAN+rVV10": -1.95, "optB88-vdW": -1.7, "RPBE": -1.73}}, {"step": "2 HfSi(s) → Hf2Si(s) + Si*", "reaction_energy_eV": {"rev-vdW-DF2": 1.16, "r²SCAN+rVV10": 1.29, "optB88-vdW": 1.13, "RPBE": 1.13}}]}]}, "competing_reactions": {"fastest_steps_of_each_reactant_and_ligand": {"HfCpCl3*": [{"step": "HfCpCl3* → HfCpCl2* + Cl*", "values": "as above"}, {"step": "HfCpCl3* → HfCl3* + (Cp)*", "note": "Its top is the highest of several saddles.", "rev-vdW-DF2": [-0.05, 0.75, 6.0, 7.3, 8.2], "r²SCAN+rVV10": [-0.01, 0.83, 5.1, 6.6, 7.6], "optB88-vdW": [-0.06, 0.71, 6.4, 7.6, 8.5], "RPBE": [-0.31, 0.82, 5.2, 6.6, 7.6], "bonds_at_the_saddle": "Hf–C 3.24 Å", "log10_prefactor": 13.8}, {"step": "HfCpCl3* → Hf(cyclo[CCHCHCHCH])Cl3* + H*", "values": "as above"}, {"step": "HfCpCl3* → HfCpCl3(g)", "values": "as above"}], "Si2Cl6*": [{"step": "Si2Cl6* → SiCl2SiCl3* + Cl*", "note": "Its lowest proposed path had no saddle. Any further barrier is the height of a pose on that path over the lowest one.", "rev-vdW-DF2": [-1.77, 0.0, 13.0, 13.1, 13.1], "r²SCAN+rVV10": [-1.87, 0.0, 13.0, 13.1, 13.1], "optB88-vdW": [-1.81, 0.0, 13.0, 13.1, 13.1], "RPBE": [-2.02, 0.0, 13.0, 13.1, 13.1], "log10_prefactor": 13.1}, {"step": "Si2Cl6* → 2 SiCl3*", "values": "as above"}, {"step": "Si2Cl6* → Si2Cl6(g)", "rev-vdW-DF2": [1.58, 1.58, 1.2, 3.9, 5.8], "r²SCAN+rVV10": [1.46, 1.46, 2.5, 5.0, 6.7], "optB88-vdW": [1.66, 1.66, 0.3, 3.2, 5.2], "RPBE": [-0.33, 0.0, 13.0, 13.1, 13.1], "log10_prefactor": 17.8}], "H2*": [{"step": "H2* → H2(g)", "values": "as above"}, {"step": "H2* → 2 H*", "values": "as above"}, {"step": "H2* + Cl* → Cl* + 2 H*", "note": "No minimum was found for HCl*, whose pieces stand for it.", "rev-vdW-DF2": [-0.09, 1.49, -2.6, 0.1, 1.9], "r²SCAN+rVV10": [-0.1, 1.54, -3.1, -0.3, 1.6], "optB88-vdW": [-0.05, 1.58, -3.6, -0.7, 1.3], "RPBE": [0.03, 1.55, -3.2, -0.5, 1.5], "bonds_at_the_saddle": "H–H 1.56 Å, H–Cl 1.34 Å", "log10_prefactor": 13.2}], "(Cp)*": [{"step": "(Cp)* → cyclo[CCHCHCHCH]* + H*", "values": "as above"}]}, "the_precursor_alone": {"about": "One dose and purge of the precursor on the clean face at 400 °C, in rev-vdW-DF2's simulation.", "gases_given_off_less_taken_up_per_nm2": {"HfCpCl3(g)": -3.5, "HfCl4(g)": 2.7, "H2(g)": 2.3, "C2H2(g)": 0.12}, "left_on_each_nm2": {"CHCHCHC*": 1.5, "Hf(cyclo[CCHCHCHCH])*": 0.89, "cyclo[CCHCHCHCH]*": 0.82, "CHCHC*": 0.75, "C2*": 0.28, "Si*": 0.06}, "one_of_its_routes": "HfCpCl3(g) → 3/4 HfCl4(g) + 1/4 Hf(cyclo[CCHCHCHCH])* + 3/4 cyclo[CCHCHCHCH]* + 1/2 H2(g)", "steps": [{"step": "HfCpCl3(g) → HfCpCl3*", "values": "as above"}, {"step": "HfCpCl3* → HfCpCl2* + Cl*", "times": "1/4", "values": "as above"}, {"step": "HfCpCl3* → Hf(cyclo[CCHCHCHCH])Cl3* + H*", "times": "3/4", "values": "as above"}, {"step": "Hf(cyclo[CCHCHCHCH])Cl3* → HfCl3* + cyclo[CCHCHCHCH]*", "times": "3/4", "values": "as above"}, {"step": "HfCpCl2* → HfCpCl* + Cl*", "times": "1/4", "values": "as above"}, {"step": "HfCpCl* → Hf(Cp)* + Cl*", "times": "1/4", "values": "as above"}, {"step": "Hf(Cp)* → Hf(cyclo[CCHCHCHCH])* + H*", "times": "1/4", "values": "as above"}, {"step": "HfCl3* + Cl* → HfCl4*", "times": "3/4", "values": "as above"}, {"step": "HfCl4* → HfCl4(g)", "times": "3/4", "values": "as above"}, {"step": "2 H* → H2*", "times": "1/2", "values": "as above"}, {"step": "H2* → H2(g)", "times": "1/2", "values": "as above"}]}, "by_thermodynamics": {"about": "Each reactant's most favourable overall reaction by itself or with the film, whatever its rate, among the calculated solids and this network's gases, by rev-vdW-DF2's free energy at 300 °C.", "HfCpCl3": {"reaction": "19/2 HfSi(s) + HfCpCl3(g) → 19/4 HfSi2(s) + 5 HfC(s) + 3/4 HfCl4(g) + 5/2 H2(g)", "electronic energy, and free energy at 200, 300 and 400 °C with each gas at 1 bar, in eV": {"rev-vdW-DF2": [-2.55, -4.45, -4.69, -4.94], "r²SCAN+rVV10": [-2.23, -4.13, -4.37, -4.62], "optB88-vdW": [-2.9, -4.8, -5.04, -5.3], "RPBE": [-0.6, -2.5, -2.74, -3.0]}, "agreement": "The functionals agree on the sign at 300 °C, where they differ by up to 2.30 eV, or 55% of its mean size."}, "Si2Cl6": {"reaction": "5 HfSi(s) + Si2Cl6(g) → 7/2 HfSi2(s) + 3/2 HfCl4(g)", "electronic energy, and free energy at 200, 300 and 400 °C with each gas at 1 bar, in eV": {"rev-vdW-DF2": [-1.9, -2.44, -2.53, -2.63], "r²SCAN+rVV10": [-1.58, -2.12, -2.21, -2.31], "optB88-vdW": [-1.95, -2.48, -2.58, -2.67], "RPBE": [-2.02, -2.56, -2.65, -2.75]}, "agreement": "The functionals agree on the sign at 300 °C, where they differ by up to 0.44 eV, or 18% of its mean size."}, "H2": "none"}, "decomposition_in_the_gas": {"method": "Single points in Gaussian bases in our DFT code, on PBE0-D3(BJ) structures, for the single steps that a search with the learned potential OrbMol-v2 found likeliest. Saddles have transition-state theory's rates, and bonds that break without one a ceiling, from rejoining at every collision. The rates are for 10 Pa of the vapour in 100 Pa of N2, and are forward ones alone, so less is lost where the products rejoin. Surfaces, chains and routes of several steps aren't counted, and can be far faster. Against 5 measured rates of silanes' and aluminium alkyls' eliminations at high pressure, the rates were off by a mean factor of 18.1 in ωB97M-V, 19.8 in PBE0-D3(BJ) and 86.0 in r²SCAN-D4. As free-energy barriers, in ωB97M-V, 8 differences between them of over 0.2 eV (0.68 on average) were 29% off, and 100% had the right sign. So ωB97M-V missed our pass mark (tenfold, with differences under 50% off and 85% right in sign). No transition metal's rate was checked, nor the slowing at low pressure. These rates aren't in the simulation.", "HfCpCl3": {"fastest_at_400_°C": "HfCpCl3 → HfCl3 + Cp", "log10 of a ceiling on the calculated channels' forward rate per second at 200, 300 and 400 °C": {"ωB97M-V": [-28.7, -20.4, -14.6], "PBE0-D3(BJ)": [-27.5, -19.4, -13.7], "r²SCAN-D4": [-26.0, -18.2, -12.7], "ωB97M(2)": [-30.4, -21.8, -15.7], "CCSD(T)": [-29.0, -20.6, -14.7]}}, "Si2Cl6": {"fastest_at_400_°C": "Si2Cl6 → SiCl4 + SiCl2", "log10 of the calculated channels' forward rate per second at 200, 300 and 400 °C": {"ωB97M-V": [-7.2, -3.5, -1.0], "PBE0-D3(BJ)": [-7.7, -3.9, -1.3], "r²SCAN-D4": [-7.7, -4.0, -1.3], "ωB97M(2)": [-8.3, -4.4, -1.7], "CCSD(T)": [-8.8, -4.8, -2.1]}}, "H2": {"fastest_at_400_°C": "H2 → 2 H", "log10 of a ceiling on the calculated channels' forward rate per second at 200, 300 and 400 °C": {"ωB97M-V": [-39.8, -31.6, -25.8], "PBE0-D3(BJ)": [-38.0, -30.1, -24.5], "r²SCAN-D4": [-39.4, -31.3, -25.6], "ωB97M(2)": [-39.8, -31.6, -25.8], "CCSD(T)": [-40.2, -31.9, -26.1]}}}}, "simulated_growth": {"about": "Simulated every 25 °C. Growth is the metal's atoms a nm² in the last cycle, and counts from 0.15. It's unlimited, as in chemical vapour deposition, if it's over 30 or if a dose of the precursor by itself still deposits over a quarter as much after 200 to 1,900 s of it, on the shared steps, which lack any traps or routes that this cycle's add. That deposit may then still be changing, by tenfold or more. What one reactant deposits otherwise is named at about that share, and etching is a net loss of the metal. Such rates assume an endless supply of gas. Self-limited growth needn't be saturated, since the cycle may clear the residues that stop a reactant by itself. A window is where growth is self-limited, the metal's share of the deposit is within 9 at.% of the film's, the precursor doesn't go on depositing with its residues, and no foreign solid is named. One is named only if it's favoured at the end of every dose (in unlimited growth, of the precursor's), among the elements and the incomplete set of compounds, nearly all binary, that were calculated. The face also has to hold over one atom a nm² of each of its foreign elements, even if only in whole ligands, so a solid may be favoured within a window too. Of several, the one that gains most for each of its atoms is named, though another may be more stable. Where the cycles swing, and no solid passes that test in all of them, one that passes it in over half of them is named. All four functionals put every checked deposition from a halide, a carbonyl or RuO4 too far uphill, by about half of its enthalpy's mean size, so a lack of growth, or etching, may be false even where they agree.", "doubt": "At 600 °C in r²SCAN+rVV10 the deposit's ratio of Si to Hf is over an eighth off 1, so some or all of it is another silicide or the metal, though it counts as HfSi. The precursor's carbon has no sink in the model's main runs, so any that stays shuts the face, and limits the growth by assumption. A lack of deposition by the precursor alone, or a window's upper end, is therefore no sign that it's stable. In the other limit, if its carbon can also become graphite with no barrier, which may be too easy, the precursor alone first goes on depositing at 575 °C in rev-vdW-DF2. Only bare C atoms and chains become graphite, so any other fragments can jam the face, and delay that by over 100 K. In rev-vdW-DF2 at 400 °C a dose converts or removes nearly all of the main solid in the one layer within reach, so with a deeper reach it might go on.", "rev-vdW-DF2": {"outcomes": {"50 °C": "no growth of HfSi, with solid HfCl3 favoured", "75 to 100 °C": "no growth of HfSi, with solid HfC favoured", "125 to 200 °C": "no growth of HfSi, with solid C favoured", "225 to 375 °C": "no growth of HfSi, with solid HfC favoured", "400 °C": "no growth of HfSi, with solid HfC favoured; a dose converts or removes nearly all of the main solid within reach, so the amounts may depend on that assumed depth", "425 to 550 °C": "no growth of HfSi; a dose converts or removes nearly all of the main solid within reach, so the amounts may depend on that assumed depth", "575 to 650 °C": "self-limited growth, off the film's composition"}, "°C": [100, 150, 200, 250, 300, 350, 400], "Hf in a cycle": [0, 0, 0, 0, 0, 0, 0], "Si in a cycle": [0.0075, 0, 0, 0, 0, 0, 0], "Hf from the precursor alone, with no sink for its carbon": [0, 0, 0, 0, 0, 0, 0], "Hf from the precursor alone, if its residues can form solids, and its carbon graphite, with no barrier": [0, 0, 0, 0, 0, 0, 0], "still_changing_in_the_last_cycle": "150 °C", "C left in broken ligands by its first dose": [4.7, 5.9, 7.2, 7.6, 9.2, 14, 18], "at_400_°C_where_the_cycles_give_no_growth": {"left_on_each_nm2": {"C2*": 1.2, "Cl*": 0.34}, "most_limiting_step": "Hf(Cp)* → Hf* + (Cp)*, in the dose and purge of HfCpCl3. Its barrier on the bare face is 2.06 eV. Made ten times faster both ways, it raises the growth a few cycles later from 1.6e-05 to 0.00011, the most of 37 tried that pile up no residue. Over the last 20 of 200 more cycles the mean growth is 0.00011 with that haste, and 1.6e-05 without. It makes a bare adatom, which real growth may not need."}}, "r²SCAN+rVV10": {"outcomes": {"50 to 75 °C": "no growth of HfSi", "100 to 125 °C": "no growth of HfSi, with solid HfC favoured", "150 to 200 °C": "no growth of HfSi, with solid C favoured", "225 to 275 °C": "no growth of HfSi, with solid SiC favoured", "300 °C": "no growth of HfSi, with solid SiC favoured; a dose converts or removes nearly all of the main solid within reach, so the amounts may depend on that assumed depth", "325 °C": "no growth of HfSi, with solid HfC favoured; a dose converts or removes nearly all of the main solid within reach, so the amounts may depend on that assumed depth", "350 °C": "no growth of HfSi, with solid HfC favoured", "375 to 450 °C": "no growth of HfSi", "475 to 550 °C": "no growth of HfSi; a dose converts or removes nearly all of the main solid within reach, so the amounts may depend on that assumed depth", "575 °C": "no growth of HfSi", "600 °C": "self-limited growth", "625 to 650 °C": "self-limited growth, off the film's composition"}, "°C": [100, 150, 200, 250, 300, 350, 400], "Hf in a cycle": [0, 0, 0, 0, 0, 0, 0], "Si in a cycle": [0, 0, 0.065, 0, 0, 0, 0], "Hf from the precursor alone, with no sink for its carbon": [0, 0, 0, 0, 0, 0, 0], "Hf from the precursor alone, if its residues can form solids, and its carbon graphite, with no barrier": [0, 0, 0, 0, 0, 0, 0], "still_changing_in_the_last_cycle": "175 to 225 °C", "C left in broken ligands by its first dose": [4.6, 4.8, 6.2, 7.2, 7.4, 8.2, 12], "at_400_°C_where_the_cycles_give_no_growth": {"left_on_each_nm2": {"Si*": 3.0, "Cl*": 1.1}, "most_limiting_step": "Hf(Cp)* → Hf* + (Cp)*, in the dose and purge of HfCpCl3. Its barrier on the bare face is 2.36 eV. Made ten times faster both ways, it raises the growth a few cycles later from 1.9e-07 to 1.4e-06, the most of 41 tried that pile up no residue. Over the last 20 of 200 more cycles the mean growth is 1.4e-06 with that haste, and 1.9e-07 without. It makes a bare adatom, which real growth may not need."}}, "optB88-vdW": {"outcomes": {"50 °C": "no growth of HfSi, with solid HfCl3 favoured", "75 to 100 °C": "no growth of HfSi, with solid HfC favoured", "125 to 150 °C": "no growth of HfSi, with solid C favoured", "175 to 375 °C": "no growth of HfSi, with solid HfC favoured", "400 to 425 °C": "no growth of HfSi, with solid HfC favoured; a dose converts or removes nearly all of the main solid within reach, so the amounts may depend on that assumed depth", "450 to 550 °C": "no growth of HfSi; a dose converts or removes nearly all of the main solid within reach, so the amounts may depend on that assumed depth", "575 to 650 °C": "self-limited growth, off the film's composition"}, "°C": [100, 150, 200, 250, 300, 350, 400], "Hf in a cycle": [0, 0, 0, 0, 0, 0, 0], "Si in a cycle": [0, 0, 0, 0, 0, 0, 0], "Hf from the precursor alone, with no sink for its carbon": [0, 0, 0, 0, 0, 0, 0], "Hf from the precursor alone, if its residues can form solids, and its carbon graphite, with no barrier": [0, 0, 0, 0, 0, 0, 0], "where_the_layer_swings_from_cycle_to_cycle_so_that_the_last_ones'_mean_is_given": "375 °C", "C left in broken ligands by its first dose": [4.6, 5.3, 7.1, 7.3, 7.7, 9.8, 16], "at_400_°C_where_the_cycles_give_no_growth": {"left_on_each_nm2": {"C2*": 1.7, "Cl*": 0.74, "C*": 0.073}, "most_limiting_step": "Cl* + H* → HCl(g), in the dose and purge of H2. Its barrier on the bare face is 2.07 eV. Made ten times faster both ways, it raises the growth a few cycles later from 0.00022 to 0.00034, the most of 16 tried that pile up no residue. Over the last 20 of 200 more cycles the mean growth is 0.00034 with that haste, and 0.00022 without."}}, "RPBE": {"outcomes": {"50 to 525 °C": "no growth of HfSi", "550 to 650 °C": "etching"}, "°C": [100, 150, 200, 250, 300, 350, 400], "Hf in a cycle": [0, 0, 0, 0, 0, 0, 0], "Si in a cycle": [0, 0, 0, 0, 0, 0.17, 0], "Hf from the precursor alone, with no sink for its carbon": [0, 0, 0, 0, 0, 0, 0], "Hf from the precursor alone, if its residues can form solids, and its carbon graphite, with no barrier": [0, 0, 0, 0, 0, 0, 0], "still_changing_in_the_last_cycle": "350 to 375 and 500 °C", "C left in broken ligands by its first dose": [0, 0, 0, 0, 0.0069, 0.025, 0.041], "at_400_°C_where_the_cycles_give_no_growth": {"left_on_each_nm2": {"Si*": 15}, "most_limiting_step": "HfCpCl3* → HfCpCl2* + Cl*, in the dose and purge of HfCpCl3. Its barrier on the bare face is 0.53 eV. Made ten times faster both ways, it raises the growth a few cycles later from 0.00078 to 0.0038, the most of 34 tried that pile up no residue. Over the last 20 of 200 more cycles the mean growth is 0.0051 with that haste, and 0.00078 without."}}, "rev-vdW-DF2, if every adsorbate crowds every other": {"50 to 75 °C": "no growth of HfSi, with solid HfCl3 favoured", "100 °C": "no growth of HfSi, with solid HfC favoured", "125 to 225 °C": "no growth of HfSi, with solid C favoured", "250 to 425 °C": "no growth of HfSi, with solid HfC favoured", "450 to 500 °C": "no growth of HfSi", "525 to 575 °C": "self-limited growth, off the film's composition, with solid HfC favoured", "600 °C": "self-limited growth, off the film's composition", "625 °C": "etching", "650 °C": "etching; a dose converts or removes nearly all of the main solid within reach, so the amounts may depend on that assumed depth"}, "rev-vdW-DF2, if a metal atom can join or leave the film with one halogen, as at a kink": {"50 °C": "no growth of HfSi, with solid HfCl3 favoured", "75 to 100 °C": "no growth of HfSi, with solid HfC favoured", "125 to 200 °C": "no growth of HfSi, with solid C favoured", "225 to 275 °C": "no growth of HfSi, with solid HfC favoured", "300 °C": "no growth of HfSi, with solid HfC favoured; a dose converts or removes nearly all of the main solid within reach, so the amounts may depend on that assumed depth", "325 to 400 °C": "etching, with solid HfC favoured; a dose converts or removes nearly all of the main solid within reach, so the amounts may depend on that assumed depth", "425 to 650 °C": "etching; a dose converts or removes nearly all of the main solid within reach, so the amounts may depend on that assumed depth"}}, "one_simulated_cycle": {"about": "Cycle 7 of rev-vdW-DF2's simulation at 575 °C, on each nm². Only the largest amounts are given.", "doses": [{"dose": "HfCpCl3", "gases_given_off_less_taken_up": {"H2(g)": 5.7, "HfCpCl3(g)": -3.3, "HfCl4(g)": 2.5, "C2H2(g)": 1.1}, "left_after_its_purge": {"C2*": 5.4, "Hf(cyclo[CCHCHCHCH])*": 0.79, "C*": 0.068}, "change_in_solids": {"Hf2Si(s)": 0.072, "Hf3Si2(s)": -0.037}}, {"dose": "Si2Cl6", "gases_given_off_less_taken_up": {"SiCl2(g)": 2100, "Si2Cl6(g)": -2000, "SiCl4(g)": 2000, "Cl2(g)": 30, "Cl(g)": 1.1, "HCl(g)": 0.24, "HfCpCl3(g)": 0.028}, "left_after_its_purge": {"C2*": 5.5, "Hf(cyclo[CCHCHCHCH])*": 0.7, "Cl*": 0.53, "SiCl3*": 0.21}, "change_in_solids": {"Hf2Si(s)": 0.07, "Hf3Si2(s)": -0.029}}, {"dose": "H2", "gases_given_off_less_taken_up": {"H2(g)": -8.2, "C2H2(g)": 4.8, "CH4(g)": 1.1, "C2H4(g)": 0.84, "HfCpCl3(g)": 0.38, "HCl(g)": 0.038, "CH3(g)": 0.016}, "left_after_its_purge": {"C2*": 0.12}, "change_in_solids": {"Hf3Si2(s)": 0.089}}]}, "simulated_window_up_to_400_°C": {"rev-vdW-DF2": "none", "r²SCAN+rVV10": "none", "optB88-vdW": "none", "RPBE": "none", "agreement": "No functional has one.", "rev-vdW-DF2, if every adsorbate crowds every other": "none", "rev-vdW-DF2, if the steps whose tops weren't found have no barrier": "none", "rev-vdW-DF2, if a metal atom can join or leave the film with one halogen, as at a kink": "none"}}